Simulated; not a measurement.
{"formula": "C26H32Cl2N4NiO2", "space_group": "P-1", "property": "refractive index and optical absorption", "method": {"name": "r²SCAN+rVV10 by independent particles, moved to HSE06's gap, without excitons, local fields, phonons or spin–orbit coupling", "program": "dft", "known_error": "We have no test on magnets, and in our tests on 54 other crystals with direct gaps over 1.2 eV, it missed the refractive index measured below the gap by 3% on average."}, "notes": ["In a magnet one shift for all transitions is crude, and those within an ion's own shell, which colour many such crystals, are missing.", "The onsets share the error of HSE06's gap. In our tests on 44 magnetic insulators of 3d metals, HSE06 missed the measured gap, mostly an edge of absorption, by 0.7 eV on average, and was usually too wide.", "Coordinates of k are in the reciprocal axes of the conventional cell.", "The remaining notes are on the crystal's structure and ground state.", "Without a U, the gap in r²SCAN+rVV10 of a compound with moments on an open d shell can be several times too narrow.", "r²SCAN+rVV10 can choose the wrong magnetic order, or give one to a crystal that really has none."], "caution": "The crystal's structure or ground state is in some doubt; see the notes after the results.", "structure": {"cell": {"a": 5.504, "b": 9.194, "c": 12.331, "alpha": 104.55, "beta": 92.25, "gamma": 100.9}, "sites": [["N", "2i", 0.1247, 0.7999, 0.009], ["N", "2i", 0.1769, 0.2783, 0.3188], ["H", "2i", -0.0072, 0.2356, 0.3183], ["H", "2i", 0.0651, 0.7926, 0.085], ["H", "2i", 0.0377, 0.1036, 0.4569], ["H", "2i", 0.0601, 0.8317, 0.3408], ["H", "2i", 0.0918, 0.6105, 0.4603], ["H", "2i", 0.2049, 0.3869, 0.3099], ["H", "2i", 0.2336, 0.4073, 0.7133], ["H", "2i", 0.2461, 0.1713, 0.191], ["H", "2i", 0.3142, 0.827, 0.0187], ["H", "2i", 0.3043, 0.074, 0.6144], ["H", "2i", 0.3212, 0.3787, 0.0115], ["H", "2i", 0.332, 0.8628, 0.2719], ["H", "2i", 0.3801, 0.6627, 0.8493], ["H", "2i", 0.3536, 0.5827, 0.6176], ["H", "2i", 0.4276, 0.0682, 0.1298], ["H", "2i", 0.469, 0.6325, 0.1492], ["Ni", "1a", 0, 0, 0], ["C", "2i", 0.0385, 0.6572, 0.9273], ["C", "2i", 0.1097, 0.4556, 0.7722], ["C", "2i", 0.1286, 0.6296, 0.2282], ["C", "2i", 0.1929, 0.5985, 0.8484], ["C", "2i", 0.2016, 0.4256, 0.073], ["C", "2i", 0.2202, 0.7831, 0.3121], ["C", "2i", 0.2298, 0.1647, 0.4745], ["C", "2i", 0.2834, 0.5669, 0.1502], ["C", "2i", 0.2828, 0.6743, 0.4782], ["C", "2i", 0.3238, 0.2625, 0.4093], ["C", "2i", 0.3786, 0.1491, 0.5629], ["C", "2i", 0.3768, 0.7698, 0.411], ["C", "2i", 0.4288, 0.6587, 0.5672], ["O", "2i", 0.2935, 0.1198, 0.1158], ["Cl", "2i", 0.2661, 0.0358, 0.85]], "relaxed_in": "r²SCAN+rVV10", "starting_structure": "a measured one from the Crystallography Open Database"}, "values": {"refractive_index_at_long_wavelengths": 1.77, "electronic_permittivity": 3.15, "refractive_index_at_589_nm": 1.81, "refractive_index_at_589_nm_by_polarisation": {"at 27° from b": 1.74, "at 15° from c": 1.8, "at 43° from a": 1.89}, "birefringence_at_long_wavelengths": 0.142, "birefringence_at_589_nm": 0.155, "abbe_number": 28, "onset_of_direct_absorption_at_1_per_μm_eV": 4.34, "onset_above_band_gap_eV": 0.37, "onset_of_direct_absorption_at_10_per_μm_eV": 5.1, "direct_absorption_at_589_nm_per_μm": 0, "efficiency_of_an_ideal_solar_cell_0.5_μm_thick_by_direct_absorption_percent": 0.0}, "ground_state": {"method": "r²SCAN+rVV10", "program": "dft", "energy_above_hull_meV_per_atom": 122, "magnetic_order": "ferromagnetic", "kind_of_order_is_decided_in_this_method": false}, "notes_on_the_results": {"notes": ["Every transition is moved up by 1.42 eV, which makes the least direct gap 4.24 eV, as in HSE06. The band gap in HSE06 is 3.97 eV, and without a phonon or the flip of a spin nothing is absorbed between the two.", "The transition across r²SCAN+rVV10's least direct gap, at the zone-boundary point k = (0.5, 0, 0), is forbidden or nearly so: its Kane energy 2|p|²/m is under 0.01 eV. The first transition at that point whose mean Kane energy is 1 eV or more lies 0.90 eV higher.", "Some polarisation reaches 1 per μm at 4.30 eV, and at 4.70 eV all of them do, a spread of 0.40 eV. The first polarisation lies at 44° from b and the last at 22° from c, 77° apart. In between, the strongest absorption falls back to 0.99 per μm, at 4.58 eV.", "Up to 11 eV, the mean ε₂, smoothed by 0.1 eV, has a peak of 4.4 at 6.7 eV.", "The remaining notes are on the crystal's structure and ground state.", "Its volume ends 7% smaller than in the measured structure from which it began. The calculation leaves out thermal and zero-point expansion.", "The magnetic order is undecided, since the lowest states are too close to rank with confidence.", "The gap depends on the order: in r²SCAN+rVV10 and on the same k-points, another state, with opposed spins and no net moment, has a gap that is 0.08 eV wider."]}, "run_times": {"this_property": ["HSE06 single point with band energies (67 atoms, 18 k-points, bands at 6 k-points, spin-polarised): 66 s on 32 vCPUs (AMD EPYC).", "r²SCAN+rVV10 single point with independent-particle optics (67 atoms, 96 k-points, 257 bands, k·p interpolation between the k-points, spin-polarised): 2.4 min on 16 vCPUs (AMD EPYC).", "r²SCAN+rVV10 single point with independent-particle optics (67 atoms, 96 k-points, 1 k-point for the optics, 96 empty bands, spin-polarised): 2.7 min on 16 vCPUs (AMD EPYC).", "Together these used 2.0 vCPU-hours."]}}